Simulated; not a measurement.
{"formula": "YGaO3", "space_group": "P6_3cm", "property": "Seebeck coefficient against doping and temperature", "of": {"carriers": "holes"}, "method": {"name": "Boltzmann equation at a constant relaxation time, on r²SCAN's bands with spin–orbit coupling", "program": "The DFT code and BoltzTraP2 26.3.1", "known_error": "In our only tests with gaps over 1 eV in r²SCAN, on three oxides and TiCoSb, whose gaps reach 2.2 eV, it fell short of all 14 measured coefficients, typically by a third. Our checks add no k-points between the lines that a note describes, so a value can occasionally be off by several times what they show, above all where many bands cross near an edge, as in a supercell."}, "notes": ["Each mass is that of one parabolic band with as many holes and the same conductivity or Seebeck coefficient.", "The values without an axis are for grains of all orientations side by side.", "While one sign of carrier conducts, the coefficient depends on how the relaxation time changes with energy, and not on its length. The second set of values has scattering in proportion to the density of states, which in doped crystals missed measurements by more, nearly always falling short, and sometimes had the wrong sign.", "Doping only moves the Fermi level in the static crystal's bands, which is crude at 10²¹ per cm³. Phonon drag and polarons are left out, and whether the crystal can be so doped or so heated isn't calculated.", "The remaining notes are on the crystal's structure and ground state.", "A real form can lie above another if it is made at high pressure or temperature. DFT can also misrank two forms, as r²SCAN puts rutile above anatase, and hcp Co above bcc.", "The gap in r²SCAN is typically 20 to 30% too narrow, by our tests."], "caution": "Some of these results are doubtful; see the notes after them.", "values": {"net_doping_per_cm3": [1e+18, 1e+19, 1e+20, 1e+21], "seebeck_coefficient_microvolt_per_K": {"300 K": [802, 603, 406, 212], "600 K": [869, 670, 472, 274], "900 K": [898, 700, 502, 303]}, "seebeck_coefficient_with_scattering_by_density_of_states_microvolt_per_K": {"300 K": [762, 564, 366, 175], "600 K": [844, 645, 447, 252], "900 K": [884, 686, 487, 290]}, "seebeck_coefficient_by_axis_microvolt_per_K": {"a": {"300 K": [780, 581, 383, 189], "600 K": [856, 658, 460, 264], "900 K": [892, 694, 496, 298]}, "c": {"300 K": [818, 620, 422, 227], "600 K": [null, null, null, null], "900 K": [null, null, null, null]}}, "conductivity_over_relaxation_time_1e18_per_ohm_m_s": {"300 K": [0.0069, 0.069, 0.68, 6.5], "600 K": [null, null, null, null], "900 K": [null, null, null, null]}, "conductivity_over_relaxation_time_by_axis_1e18_per_ohm_m_s": {"a": {"300 K": [0.0044, 0.044, 0.44, 3.9], "600 K": [0.0028, 0.028, 0.28, 2.6], "900 K": [0.0021, 0.021, 0.21, 2.1]}, "c": {"300 K": [0.012, 0.12, 1.2, 12], "600 K": [null, null, null, null], "900 K": [null, null, null, null]}}, "fermi_level_below_the_valence_band_top_eV": {"300 K": [-0.18, -0.12, -0.06, 0.0], "600 K": [-0.42, -0.3, -0.18, -0.06], "900 K": [-0.68, -0.5, -0.32, -0.14]}, "conductivity_mass_in_electron_masses": {"300 K": [4.1, 4.1, 4.1, 4.3], "600 K": [null, null, null, null], "900 K": [null, null, null, null]}, "seebeck_mass_in_electron_masses": {"300 K": [11, 11, 11, 11], "600 K": [9.1, 9.1, 9.1, 8.9], "900 K": [7.7, 7.7, 7.7, 7.5]}, "highest_power_factor_over_relaxation_time_1e10_W_per_m_K2_s": {"300 K": 29, "600 K": null, "900 K": null}, "doping_at_that_power_factor_per_cm3": {"300 K": 1e+21, "600 K": null, "900 K": null}, "seebeck_coefficient_at_that_power_factor_microvolt_per_K": {"300 K": 212, "600 K": null, "900 K": null}, "gap_of_these_bands_eV": 3.67}, "structure": {"cell": {"a": 6.052, "c": 11.622}, "sites": [["Y", "2a", 0, 0, 0], ["Y", "4b", "1/3", "2/3", 0.0409], ["Ga", "6c", 0.3343, 0, 0.2743], ["O", "2a", 0, 0, 0.2957], ["O", "4b", "1/3", "2/3", 0.2566], ["O", "6c", 0.3071, 0, 0.1124], ["O", "6c", 0.3591, 0, 0.4353]], "relaxed_in": "r²SCAN", "starting_structure": "a calculated one from the Materials Project"}, "ground_state": {"method": "r²SCAN", "program": "dft", "energy_above_hull_meV_per_atom": 38, "magnetic_order": "none"}, "notes_on_the_results": {"notes": ["The bands have a gap of 3.67 eV, against a gap of 3.68 eV without spin–orbit coupling.", "Within 0.3 eV of their top, the valence bands have maxima at a point near k = (0.37, 0.06, 0) (3 valleys, with one spin), at M (3 valleys, with one spin), at Γ (one valley), at M (3 valleys, 0.02 eV lower) and further off at other points. Here k is in the reciprocal axes of the conventional cell. Valleys with a barrier of under 15 meV between them count as one. Where the coupling parts the spins, a valley that is named for a point may lie beside it. Where two bands cross, the interpolation can make the crossing look like a valley.", "The sums count the calculated bands' states within 1.2 eV of the band edges, with BoltzTraP2's limit on the Fermi function's argument (fd._FD_XMAX) set to 60. For the second set, our script finds the mean squared velocity at each energy in bins of 0.005 meV, on up to eight randomly shifted k-meshes.", "BoltzTraP2 interpolated the bands from 135 k-points that symmetry leaves distinct, and misses further points near the edges by about 6 meV. The crystal's lattice planes lie up to 11.6 Å apart, so each k-point near a band edge was put on a line of 16 across the zone, at right angles to those planes. As a check, the sums were repeated with lines of half as many, and with a Fourier series that is smoother from one line to the next, each time with other random shifts. That changes the given tables of Seebeck coefficients and conductivities by 3% or less, with a coefficient's size taken as at least 86 μV/K and at most 500. Any that it changes by over 5%, or doesn't give, is null, as is an axis's coefficient wherever its conductivity is. So is any mass or power factor that rests on one, or itself changes by over 10%, or whose best doping isn't settled.", "The highest power factor is sought among the dopings of 10¹⁷ to 10²¹ per cm³ that give the coefficient the carriers' own sign, and leave the Fermi level within 0.5 eV of the gap. At 300 K it is still rising at one of those limits.", "The remaining notes are on the crystal's structure and ground state.", "Another structure of this formula, one built by analogy in space group Pnma, lies 7 meV per atom below the crystal."]}, "run_times": {"this_property": ["r²SCAN+SOC single point with band energies, 3 runs (30 atoms, 32 k-points): from 31 s (bands at 21 k-points) to 4.2 min (bands at 96 k-points) on 16 vCPUs, summing to 6.1 min.", "BoltzTraP2, band interpolation and Boltzmann transport, 3 runs (30 atoms, 48 bands): from 70 s (75 irreducible k-points) to 84 s (135 irreducible k-points) on 4 vCPUs (Intel Xeon), summing to 3.9 min.", "BoltzTraP2, band interpolation and search for valleys (30 atoms, 48 bands, 45 irreducible k-points): 3 s on 4 vCPUs (AMD EPYC).", "Together these used 1.9 vCPU-hours."]}}